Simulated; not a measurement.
{"formula": "BaCaInGa", "space_group": "F-43m", "property": "relaxed structure and formation energy", "method": {"name": "r²SCAN", "program": "dft", "known_error": "On alloys and other crystals with few anions or none in our tests, it missed measured formation enthalpies by 0.05 eV per atom and volumes by 1.5% on average. Its competing phases and elements may have used any of our builds. Put on one zero, their energies agreed within 0.13 meV per atom in nine of ten, but about one magnetic run in fifty ended in another state."}, "notes": ["A learned potential took the relaxation's first steps, and DFT finished it. No distortion of lower symmetry was looked for, except any that an order of spins or orbitals brings, so the crystal may be unstable against one.", "The hull is built from a list of measured and predicted phases of these elements, in the same method. Most of those were relaxed by a learned potential and then loosely by DFT, which in a few left the potential's cell as it was.", "The states at the Fermi level are averaged over about 0.1 eV.", "The formation energy is relative to bcc Ba, fcc Ca, tetragonal In and α-Ga.", "Our list of phases has no other structure of this formula, so none was compared."], "structure": {"cell": {"a": 7.966}, "sites": [["Ba", "4a", 0, 0, 0], ["Ca", "4b", 0.5, 0.5, 0.5], ["In", "4c", 0.25, 0.25, 0.25], ["Ga", "4d", 0.75, 0.75, 0.75]], "relaxed_in": "r²SCAN", "before_relaxation": {"source": "a calculated one from the Alexandria database", "space_group": "F-43m", "cell": {"a": 8.01}, "sites": [["Ba", "4a", 0, 0, 0], ["Ca", "4b", 0.5, 0.5, 0.5], ["In", "4c", 0.25, 0.25, 0.25], ["Ga", "4d", 0.75, 0.75, 0.75]]}}, "values": {"formation_energy_eV_per_atom": -0.432, "energy_above_hull_meV_per_atom": 125, "cohesive_energy_eV_per_atom": 2.77, "band_gap_eV": 0.0, "states_at_fermi_level_per_eV_per_atom": 0.43, "unenhanced_sommerfeld_coefficient_mJ_per_K2_per_mol_of_atoms": 1.01, "density_g_per_cm3": 4.76, "volume_Å3_per_atom": 31.59, "magnetic_order": "none", "dimensions_of_bonding": 3, "is_polar": false, "nearest_neighbours_Å": {"Ba–Ga": 3.45, "Ba–In": 3.45, "Ca–In": 3.45}, "neighbours": {"Ba": "4 Ga at 3.45 Å, 4 In at 3.45 Å and 6 Ca at 3.98 Å", "Ca": "4 In at 3.45 Å, 4 Ga at 3.45 Å and 6 Ba at 3.98 Å", "In": "4 Ba at 3.45 Å and 4 Ca at 3.45 Å", "Ga": "4 Ba at 3.45 Å and 4 Ca at 3.45 Å"}, "shortest_distances_of_other_pairs_Å": {"In–Ga": 3.98}, "lowest_mixture_of_other_formulas": [{"formula": "BaIn", "space_group": "Cmcm", "share_of_atoms": 0.5, "formation_energy_eV_per_atom": -0.579, "structure_is_from": "the Materials Project"}, {"formula": "CaGa", "space_group": "Cmcm", "share_of_atoms": 0.5, "formation_energy_eV_per_atom": -0.534, "structure_is_from": "the Materials Project"}], "energy_above_that_mixture_meV_per_atom": 125}, "notes_on_the_results": {"notes": ["No lower state came from starting with parallel or opposed spins."]}, "run_times": {"relaxation_and_ground_state": ["The learned potential PET-MAD, first guess at the structure, which DFT may not use (4 atoms): 14 s on 4 vCPUs (AMD EPYC).", "r²SCAN single point, 8 runs: from 5 s (4 atoms, 7×7×7 k-mesh, light settings) to 21 s (8 atoms, 216 k-points, spin-polarised, light settings) on 4 vCPUs (AMD EPYC), summing to 83 s.", "r²SCAN relaxation, 2 runs (4 atoms, 4 steps): 9 s (7×7×7 k-mesh) and 18 s (12×12×12 k-mesh) on 4 vCPUs (AMD EPYC).", "r²SCAN single point with band energies (4 atoms, 7×7×7 k-mesh, bands at 72 k-points): 13 s on 4 vCPUs (AMD EPYC).", "Together these used 9.1 vCPU-minutes."]}}